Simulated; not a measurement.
{"formula": "CdZn3Se4", "space_group": "P-4m2", "property": "shifts of the vibrations at Γ with pressure", "method": {"name": "harmonic modes at Γ, from force constants by displacements in r²SCAN+rVV10, in cells with 2% less and more volume, with the shape and atoms relaxed", "program": "The DFT code, with our own scripts for the modes and their slopes", "known_error": "In our tests on 14 insulators without moments, half of 62 measured slopes, all under 10 cm⁻¹ per GPa, were met within 0.4, and nine in ten within 1.1."}, "notes": ["A Grüneisen parameter is −d ln ν/d ln V, and a slope is that times the frequency over the bulk modulus, both at zero pressure and 0 K.", "Under 50 cm⁻¹ neither a Grüneisen parameter nor a slope counts as a value, since a small error in the forces can change them much.", "In our tests, two codes' Grüneisen parameters differed by up to 0.15 for lines above 170 cm⁻¹, and mostly by up to 0.4 for those from 90 to 150, and none under 90 was compared. For a line near 90 cm⁻¹ that pressure softens fast, they were −5.9 and −4.4.", "Polar modes are taken at their transverse frequencies.", "The remaining notes are on the crystal's structure and ground state.", "The gap in r²SCAN+rVV10 is typically 20 to 30% too narrow, by our tests."], "values": {"highest_mode_slope_cm-1_per_GPa": 4.2, "highest_mode_gruneisen_parameter": 1.16, "least_gruneisen_parameter_of_modes_from_50_cm-1": -1.1, "modes": [{"frequency_cm-1": 43, "symmetry": "E", "allowed_in": "Raman and infrared", "gruneisen_parameter": null, "slope_cm-1_per_GPa": null, "kinetic_energy_and_motion": "Cd 45%, Se 36%, Zn 20%"}, {"frequency_cm-1": 57, "symmetry": "E", "allowed_in": "Raman and infrared", "gruneisen_parameter": -0.7, "slope_cm-1_per_GPa": -0.6, "kinetic_energy_and_motion": "Zn 50%, Se 44%"}, {"frequency_cm-1": 67, "symmetry": "E", "allowed_in": "Raman and infrared", "gruneisen_parameter": -1.1, "slope_cm-1_per_GPa": -1.1, "kinetic_energy_and_motion": "Zn 60%, Se 40%"}, {"frequency_cm-1": 106, "symmetry": "B2", "allowed_in": "Raman and infrared", "gruneisen_parameter": 1.3, "slope_cm-1_per_GPa": 2.2, "kinetic_energy_and_motion": "Se 44%, Cd 35%, Zn 21%"}, {"frequency_cm-1": 113, "symmetry": "A1", "allowed_in": "Raman", "gruneisen_parameter": 1.3, "slope_cm-1_per_GPa": 2.4, "kinetic_energy_and_motion": "Se 54%, Zn 46%"}, {"frequency_cm-1": 179, "symmetry": "E", "allowed_in": "Raman and infrared", "gruneisen_parameter": 1.5, "slope_cm-1_per_GPa": 4.2, "kinetic_energy_and_motion": "Se 67%, Cd 31%"}, {"frequency_cm-1": 184, "symmetry": "B2", "allowed_in": "Raman and infrared", "gruneisen_parameter": 1.3, "slope_cm-1_per_GPa": 3.7, "kinetic_energy_and_motion": "Zn 50%, Cd 34%, Se 15%"}, {"frequency_cm-1": 194, "symmetry": "A1", "allowed_in": "Raman", "gruneisen_parameter": 1.34, "slope_cm-1_per_GPa": 4.1, "kinetic_energy_and_motion": "Se 100%"}, {"frequency_cm-1": 203, "symmetry": "B2", "allowed_in": "Raman and infrared", "gruneisen_parameter": 1.62, "slope_cm-1_per_GPa": 5.1, "kinetic_energy_and_motion": "Zn 58%, Se 40%; stretches Zn–Se"}, {"frequency_cm-1": 205, "symmetry": "E", "allowed_in": "Raman and infrared", "gruneisen_parameter": 1.94, "slope_cm-1_per_GPa": 6.2, "kinetic_energy_and_motion": "Zn 52%, Se 48%; stretches Zn–Se"}, {"frequency_cm-1": 207, "symmetry": "E", "allowed_in": "Raman and infrared", "gruneisen_parameter": 1.99, "slope_cm-1_per_GPa": 6.4, "kinetic_energy_and_motion": "Se 54%, Zn 46%; stretches Zn–Se"}, {"frequency_cm-1": 212, "symmetry": "E", "allowed_in": "Raman and infrared", "gruneisen_parameter": 2.07, "slope_cm-1_per_GPa": 6.8, "kinetic_energy_and_motion": "Se 61%, Zn 39%; stretches Zn–Se"}, {"frequency_cm-1": 230, "symmetry": "B2", "allowed_in": "Raman and infrared", "gruneisen_parameter": 1.2, "slope_cm-1_per_GPa": 4.3, "kinetic_energy_and_motion": "Se 51%, Zn 39%; stretches Zn–Se"}, {"frequency_cm-1": 234, "symmetry": "A1", "allowed_in": "Raman", "gruneisen_parameter": 1.16, "slope_cm-1_per_GPa": 4.2, "kinetic_energy_and_motion": "Zn 54%, Se 46%; stretches Zn–Se"}], "bulk_modulus_GPa": 64, "percent_change_of_axes_for_1_percent_of_volume": {"a": 0.35, "c": 0.3}}, "structure": {"cell": {"a": 4.051, "c": 11.604}, "sites": [["Cd", "1a", 0, 0, 0], ["Zn", "1d", 0, 0, 0.5], ["Zn", "2f", 0.5, 0.5, 0.2616], ["Se", "2g", 0, 0.5, 0.1432], ["Se", "2g", 0, 0.5, 0.6192]], "relaxed_in": "r²SCAN+rVV10", "starting_structure": "a calculated one from the Alexandria database"}, "ground_state": {"method": "r²SCAN+rVV10", "program": "dft", "energy_above_hull_meV_per_atom": 10, "magnetic_order": "none"}, "notes_on_the_results": {"notes": ["A separate calculation of its harmonic spectrum, by frozen waves, found no imaginary mode at its own wavevectors."]}, "run_times": {"this_property": ["r²SCAN+rVV10 relaxation in a fixed cell, 5 runs (8 atoms, 196 k-points): from 8 s (1 step) to 13 s (3 steps) on 16 vCPUs (AMD EPYC), summing to 48 s.", "r²SCAN+rVV10 finite-difference Γ-point phonons with their ground state, 2 runs (8 atoms, 100 k-points): 42 to 48 s each on 16 vCPUs (AMD EPYC).", "r²SCAN+rVV10 finite-difference Γ-point phonons with their ground state (8 atoms, 100 k-points): 45 s on 16 vCPUs (AMD EPYC).", "Together these used 49 vCPU-minutes."]}}